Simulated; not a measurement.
{"formula": "Ag2NCl3", "space_group": "C2/m", "property": "Bader charges", "method": {"name": "r²SCAN+rVV10, with Bader's analysis of the density", "program": "our DFT code", "known_error": "In our tests on over 100 crystals, our DFT code's and VASP's mean charges of an element differed by 0.01 e in the median, and by about 0.3 e at most, in perchlorates, where our DFT code's match a calculation with all the electrons."}, "notes": ["Sites are numbered by element in the order of the structure's list, and are given only where an element's atoms differ by 0.05 e or more.", "A Bader charge is not an oxidation state: in a salt it's usually smaller, and in an alloy it also counts how the atoms share the space.", "Our own script averages the atoms' charges, and gives any maximum of the density on a bond between two like atoms of a non-metal or metalloid to those atoms.", "The remaining notes are on the crystal's structure and ground state.", "r²SCAN+rVV10 puts Cu's and Ag's filled d levels too high, so such a compound's gap is typically 1 to 2 eV too narrow, and can close."], "caution": "The crystal's structure or ground state is in some doubt; see the notes after the results.", "structure": {"cell": {"a": 12.175, "b": 5.692, "c": 7.9, "beta": 96.79}, "sites": [["Ag", "4i", 0.1374, 0, 0.4231], ["Ag", "4i", 0.2604, 0, 0.8458], ["N", "4i", 0.4552, 0, 0.0019], ["Cl", "4i", 0.0599, 0, 0.7096], ["Cl", "4i", 0.1901, 0, 0.1266], ["Cl", "4i", 0.3375, 0, 0.5667]], "relaxed_in": "r²SCAN+rVV10", "starting_structure": "a calculated one from the Alexandria database"}, "values": {"mean_charges_e": {"Ag": 0.76, "N": -0.01, "Cl": -0.5}, "charges_of_unlike_sites_e": {"Cl1": -0.46, "Cl2": -0.52, "Cl3": -0.53}, "mean_basin_volumes_Å3": {"Ag": 17.6, "N": 15.8, "Cl": 27.7}}, "ground_state": {"method": "r²SCAN+rVV10", "program": "our DFT code", "energy_above_hull_meV_per_atom": 36, "magnetic_order": "none"}, "notes_on_the_results": {"notes": ["The remaining notes are on the crystal's structure and ground state.", "The crystal's relaxation began in space group P-1 with 12 atoms in the primitive cell, and ended within 0.03 Å of the higher symmetry of space group C2/m.", "The crystal's strongest bonds, judged by their lengths, formed layers before its relaxation, and now form a three-dimensional network."]}, "run_times": {"this_property": ["Our DFT code, r²SCAN+rVV10 single point with Bader charges (12 atoms, 160 k-points): 20 s on 16 vCPUs (Intel Xeon)."]}}